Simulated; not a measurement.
{"series": "Core levels of the chlorosilanes, as free molecules", "what_changes": "the number of Cl", "about": "These values are gathered from the members' own records, and the series may have further members that aren't given here. A pair of members is compared in the methods that have both. The methods disagree on it if two put it in opposite orders, each by more than any stated margin, and it's otherwise too close to tell if one is within that margin. Signs are counted likewise. A percentage is null where the mean size is within the margin. Agreement between methods doesn't show that they're right.", "quantities": [{"quantity": "Si 2p3/2 binding energy from the vacuum level, in eV", "methods_and_checks": ["Plane-wave PAW DFT in VASP 6.6.1, as the difference of total energies with and without a core hole, corrected on a surface for the hole's periodic images. Each functional takes the same structure, which r²SCAN+rVV10 in our DFT code relaxed, mostly from a learned potential's proposal. Each element's binding energies are tied to one measured line, so the functionals' agreement on their size shows little, and it's their changes between members that test them. The runs have a frozen core, and on our test molecules r²SCAN's 2p shifts of Al, Si, P and S were on average 6 to 7% larger than all-electron PySCF's, by up to 0.6 eV, and some metals' were off by as large a share or more. A small shift whose initial- and final-state parts nearly cancel can be off by a larger one. A member with unlike atoms of an element gives the sort that its note names. Unless the quantity names an element, that atom can be of another element from one member to the next, as the one that binds comes first. Outside metals each face has its own zero, its vacuum level, so a change of binding energy between faces includes that of their potentials, and spectra wouldn't show it as it stands. Members can differ in their site and coverage, and their own records have the known errors."], "members": [{"member": "SiH4", "note": "2p3/2 of Si bonded to 4 H", "r²SCAN": 107.1, "HSE06": 107.1, "RPBE": 107.1, "PBEsol": 107.1}, {"member": "SiH3Cl", "note": "2p3/2 of Si bonded to 3 H and Cl", "r²SCAN": 108.05, "HSE06": 108.06, "RPBE": 107.97, "PBEsol": 107.99}, {"member": "SiH2Cl2", "note": "2p3/2 of Si bonded to 2 H and 2 Cl", "r²SCAN": 108.85, "HSE06": 108.88, "RPBE": 108.69, "PBEsol": 108.74}, {"member": "SiHCl3", "note": "2p3/2 of Si bonded to H and 3 Cl", "r²SCAN": 109.55, "HSE06": 109.61, "RPBE": 109.32, "PBEsol": 109.38}, {"member": "SiCl4", "note": "2p3/2 of Si bonded to 4 Cl", "r²SCAN": 110.2, "HSE06": 110.28, "RPBE": 109.91, "PBEsol": 109.99}], "agreement": {"margin": 0.1, "all methods": {"on_each_member's_sign": {"agree": 5, "disagree": 0}, "on_each_pair's_order": {"agree": 10, "disagree": 0}}, "HSE06 against r²SCAN": {"on_each_member's_sign": {"agree": 5, "disagree": 0}, "on_each_pair's_order": {"agree": 10, "disagree": 0}, "mean_difference": 0.036, "mean_absolute_difference_as_percent_of_the_mean_size": 0.0, "mean_absolute_difference_in_changes_between_members_as_percent_of_their_mean_size": 2.7}, "RPBE against r²SCAN": {"on_each_member's_sign": {"agree": 5, "disagree": 0}, "on_each_pair's_order": {"agree": 10, "disagree": 0}, "mean_difference": -0.152, "mean_absolute_difference_as_percent_of_the_mean_size": 0.1, "mean_absolute_difference_in_changes_between_members_as_percent_of_their_mean_size": 9.5}, "PBEsol against r²SCAN": {"on_each_member's_sign": {"agree": 5, "disagree": 0}, "on_each_pair's_order": {"agree": 10, "disagree": 0}, "mean_difference": -0.11, "mean_absolute_difference_as_percent_of_the_mean_size": 0.1, "mean_absolute_difference_in_changes_between_members_as_percent_of_their_mean_size": 6.9}}}, {"quantity": "Cl 2p3/2 binding energy from the vacuum level, in eV", "methods_and_checks": ["Plane-wave PAW DFT in VASP 6.6.1, as the difference of total energies with and without a core hole, corrected on a surface for the hole's periodic images. Each functional takes the same structure, which r²SCAN+rVV10 in our DFT code relaxed, mostly from a learned potential's proposal. Each element's binding energies are tied to one measured line, so the functionals' agreement on their size shows little, and it's their changes between members that test them. The runs have a frozen core, and on our test molecules r²SCAN's 2p shifts of Al, Si, P and S were on average 6 to 7% larger than all-electron PySCF's, by up to 0.6 eV, and some metals' were off by as large a share or more. A small shift whose initial- and final-state parts nearly cancel can be off by a larger one. A member with unlike atoms of an element gives the sort that its note names. Unless the quantity names an element, that atom can be of another element from one member to the next, as the one that binds comes first. Outside metals each face has its own zero, its vacuum level, so a change of binding energy between faces includes that of their potentials, and spectra wouldn't show it as it stands. Members can differ in their site and coverage, and their own records have the known errors."], "members": [{"member": "SiH3Cl", "note": "2p3/2 of Cl bonded to Si", "r²SCAN": 206.26, "HSE06": 206.23, "RPBE": 206.22, "PBEsol": 206.28}, {"member": "SiH2Cl2", "note": "2p3/2 of Cl bonded to Si", "r²SCAN": 206.45, "HSE06": 206.44, "RPBE": 206.38, "PBEsol": 206.45}, {"member": "SiHCl3", "note": "2p3/2 of Cl bonded to Si", "r²SCAN": 206.6, "HSE06": 206.6, "RPBE": 206.51, "PBEsol": 206.59}, {"member": "SiCl4", "note": "2p3/2 of Cl bonded to Si", "r²SCAN": 206.72, "HSE06": 206.72, "RPBE": 206.6, "PBEsol": 206.69}], "agreement": {"margin": 0.1, "all methods": {"on_each_member's_sign": {"agree": 4, "disagree": 0}, "on_each_pair's_order": {"agree": 5, "disagree": 0, "too_close_to_tell": 1}}, "HSE06 against r²SCAN": {"on_each_member's_sign": {"agree": 4, "disagree": 0}, "on_each_pair's_order": {"agree": 6, "disagree": 0}, "mean_difference": -0.01, "mean_absolute_difference_as_percent_of_the_mean_size": 0.0, "mean_absolute_difference_in_changes_between_members_as_percent_of_their_mean_size": 6.5}, "RPBE against r²SCAN": {"on_each_member's_sign": {"agree": 4, "disagree": 0}, "on_each_pair's_order": {"agree": 5, "disagree": 0, "too_close_to_tell": 1}, "mean_difference": -0.08, "mean_absolute_difference_as_percent_of_the_mean_size": 0.0, "mean_absolute_difference_in_changes_between_members_as_percent_of_their_mean_size": 17.0}, "PBEsol against r²SCAN": {"on_each_member's_sign": {"agree": 4, "disagree": 0}, "on_each_pair's_order": {"agree": 5, "disagree": 0, "too_close_to_tell": 1}, "mean_difference": -0.005, "mean_absolute_difference_as_percent_of_the_mean_size": 0.0, "mean_absolute_difference_in_changes_between_members_as_percent_of_their_mean_size": 10.5}}}]}